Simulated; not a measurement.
{"series": "Guests put into the same voids of amorphous Zr₄₁Si₁₁N₄₈, in which only the guest changes", "guest": "Mo", "host": "amorphous Zr₄₁Si₁₁N₄₈", "what": "One extra Mo atom, put in turn into each cell's roomiest void and the roomiest that lies 4.5 Å or more from that, and the lowest way that was found out of the place in which it comes to rest. That can be the site of a host atom, which it has pushed away. These are single hops, often uphill or with neighbours moving too, and not a path across the film.", "method": "Plane-wave PAW DFT in our DFT code, in neutral cells at the host's own lattice, with a Gaussian smearing of 0.1 eV and no vibrational terms. r²SCAN relaxed the atoms to about 0.025 eV/Å, and ran climbing-image elastic bands to 0.06, at the one k-point (¼, ¼, ¼) and without the program's default test that a top has only one unstable direction. Its energies are single points with a search for lower electronic states, on a shifted 2×2×2 mesh, with a smooth cutoff centred on 510 eV, and are extrapolated to no smearing. PBEsol and RPBE have the same structures, scaled to the host's volume in that functional, with no relaxation or search of their own, so a very low barrier can come out negative. They start from r²SCAN's state, or for a foreign guest from V to Ni afresh, with a moment on it.", "search": "The learned potential PET-MAD-S 1.6 let the guest fall, up to six times, to any lower state that it found within 2 Å or behind a barrier under 0.3 eV. It then pulled it in up to 16 directions until it rested in a well 2 Å or more away, and relaxed up to six of those paths. r²SCAN ran up to four of the lowest. From r²SCAN's start, another learned potential then made bands to up to 32 points around the guest, and r²SCAN ran up to three of the lowest. Where r²SCAN met a lower start, both searches proposed again from there, for up to six rounds in all. r²SCAN's lowest band from the last start that moves the guest 1.8 Å or more is given, with any that ends in a well preferred. In 1 of the voids a like guest's result pointed to a much lower path or site, so its path, or its whole structure with this guest in its place, was tried too, with more rounds from any lower start. ", "definitions": "The solution energy is the cell's with the guest, less the host's and that of an atom of the guest's element. Where the host relaxed to a lower state once the guest was taken out, that state is the reference (host_settled_by_eV). The barrier is the path's top over its start, and the top over the element is the sum of those two. Any settling of the glass along the path counts in its top and end. An element's reference is its crystal, relaxed in each functional: body-centred cubic Mo. A rate is (kT/h) exp(−barrier/kT), with that prefactor assumed, for a guest that is already at the start. It ignores the hop back, and so is no rate of diffusion. Neighbours lie within 0.45 Å of the sum of the two covalent radii. Charges and volumes are Bader's, and are null where the program warned of unstable basins at or beside the guest, and for Be, whose charges proved erratic. Moments are Hirshfeld's, and in a host that is otherwise no magnet a small one on the cell alone may be an artefact. atoms_near lists those within 3.6 Å of the guest, by their x, y and z from it in Å. band is at the one k-point, and gives each image's distance of the guest from its start in Å, and its energy in eV. Of the other bands, an unfinished one was usually stopped as too high, so its top is no saddle, and one to no well ends under 0.05 eV below its top. band's_warnings are the program's own codes. estimated_change_at_a_relaxed_volume_eV comes from the pressures and the bulk modulus, and isn't included in any value.", "lab_check": "This missed its check. It rests on three loose measurements of Cu's activation energy, with a mark of 25% on average. The last probably includes the energy of solution, and our mean top over the element is 58% under it. We found no value that we could use for amorphous Ta–N, Ta–Si–N, Ti–Si–N, W–N or a carbide. In 32 scored cases in metallic glasses the same barrier was on average 53% off, and too low in all. So these single hops' barriers and rates shouldn't be taken for those of long-range diffusion. No solution energy was checked.", "known_errors": "Sites differ, so in nitrides and carbides a case's mean solution energy has a standard error of about 0.24 eV (34% of its typical size), and its mean barrier one of 0.23 eV (18%). In other hosts those are 0.16 eV (26%) and 0.18 eV (16%). A missed path leaves a barrier too high, and a missed site leaves a solution energy too high and usually its barrier too low. A settling of the glass that no run exposed counts as binding, and leaves a solution energy too low. The later rounds of the search lowered the first round's top by over 0.1 eV in 161 of 791 voids. In 5% of hops the motion across the top is chiefly the host's, so the barrier of the guest's own step may differ. In 15 cases, a search twice as hard from another seed moved 90 solution energies by a mean of 0.24 eV (31% of their mean size): 22 down and 14 up by over 0.1 eV, and at worst by 2.0. It moved 88 barriers by a mean of 0.29 eV (22% of their mean size): 22 down and 24 up by over 0.1 eV, and at worst by 2.5. It moved those 15 cases' mean barriers by a mean of 0.16 eV (12% of their mean size). Going from the one k-point to the mesh moved 1309 barriers of voids and vacancies by a mean of 0.05 eV (5% of their mean size), and a 3×3×3 mesh then moved 16 voids' barriers by a mean of 0.02 eV (1% of their mean size). VASP's r²SCAN, on the same structures, differed from 23 barriers by a mean of 0.005 eV (0.5% of their mean size). The test of a top's order left 13 voids' barriers unchanged, 12 of them in metallic glasses. Three more, in trial cells of nitrides, gave no comparison, as the repeat found a lower start. No larger cell was tried.", "the_host": {"cells": "3 periodic cells with no surface, chosen from four or five for a low energy and no strong Bragg peak, though so small a cell can be partly ordered or demixed. Learned potentials quenched them from the melt (NEP89, under 1 GPa, at about 100 and 500 K/ps; PET-MAD-S 1.6 at about 200 K/ps), with springs to keep hot anions from pairing. The learned PET-MAD-S 1.6 annealed each briefly and kept whichever of 430 or more local disturbances, swaps of unlike atoms among them, lowered it, and r²SCAN relaxed it to about zero stress. Such a glass can still settle further, and a deposited film can be more porous, less pure or crystalline.", "atoms_in_a_cell": {"N": 54, "Si": 12, "Zr": 46}, "in_r²SCAN_without_spin": {"density_g_cm3": 5.44, "one_cell's_rough_bulk_modulus_GPa": 140, "states_at_the_Fermi_level_per_eV_and_atom": 0.15}}, "over_the_voids": {"solution_energy_eV": {"count": 6, "r²SCAN's_range": [0.52, 2.1], "r²SCAN's_standard_error": 0.23, "methods'_agreement_beyond_0.05_eV": {"on_each_member's_sign": {"agree": 6, "disagree": 0}, "on_each_pair's_order": {"agree": 14, "disagree": 1}}}, "barrier_eV": {"count": 6, "mean": {"r²SCAN": 1.34, "RPBE": 1.31}, "r²SCAN's_range": [1.89], "r²SCAN's_standard_error": 0.19, "methods'_agreement_beyond_0.05_eV": {"on_each_member's_sign": {"agree": 6, "disagree": 0}, "on_each_pair's_order": {"agree": 13, "disagree": 2}}}, "top_over_the_element_eV": {"count": 6, "mean": {"r²SCAN": 2.63, "PBEsol": 2.08, "RPBE": 2.58}, "r²SCAN's_range": [3.3], "r²SCAN's_standard_error": 0.25, "methods'_agreement_beyond_0.05_eV": {"on_each_member's_sign": {"agree": 6, "disagree": 0}, "on_each_pair's_order": {"agree": 13, "disagree": 0, "too_close_to_tell": 2}}}}, "voids": [{"cell": 1, "solution_energy_eV": {"r²SCAN": 2.1, "PBEsol": 1.44, "RPBE": 2.14}, "barrier_eV": {"r²SCAN": 1.2, "PBEsol": 1.35, "RPBE": 1.14}, "top_over_the_element_eV": {"r²SCAN": 3.3, "PBEsol": 2.79, "RPBE": 3.28}, "end_over_start_eV": {"r²SCAN": 0.93, "PBEsol": 1.19, "RPBE": 0.86}, "log10_of_the_hop's_rate_per_s": {"100 °C": {"r²SCAN": -3.3, "PBEsol": -5.3, "RPBE": -2.5, "spread": 2.8}, "400 °C": {"r²SCAN": 4.2, "PBEsol": 3.0, "RPBE": 4.6, "spread": 1.6}}, "in_r²SCAN": {"start's_distance_from_the_void_Å": 0.9, "at_the_start": {"neighbours": {"N": {"count": 5, "shortest_Å": 2.19, "mean_Å": 2.25}, "Zr": {"count": 8, "shortest_Å": 2.66, "mean_Å": 3.01}}, "charge_e": 0.6, "volume_Å³": 18.3, "moment_μB": 0.3, "cell's_moment_μB": 0.5, "moment's_size_in_each_method_μB": {"r²SCAN": 0.3, "PBEsol": 0.0, "RPBE": 0.0}}, "host_atoms_displaced_over_1_Å_at_the_start": {}, "rise_in_the_cell's_pressure_on_insertion_GPa": 0.11, "estimated_change_at_a_relaxed_volume_eV": {"solution_energy": 0.0, "barrier": 0.0}, "at_the_top": {"neighbours": {"N": {"count": 4, "shortest_Å": 2.14, "mean_Å": 2.39}, "Si": {"count": 1, "shortest_Å": 2.78, "mean_Å": 2.78}, "Zr": {"count": 6, "shortest_Å": 2.78, "mean_Å": 3.03}}, "charge_e": 0.56, "volume_Å³": 18.9, "moment_μB": 0.1, "cell's_moment_μB": 0.3, "atoms_near": "N -0.20 -1.79 1.15; N -2.22 0.64 0.03; N 2.44 0.10 -0.28; N 0.62 -2.02 -1.56; Zr 1.87 -1.88 0.83; Si -0.25 0.92 2.61; Zr -1.16 2.50 0.46; Zr -2.13 -0.84 1.60; Zr 1.89 -0.47 -2.27; N 1.10 3.07 0.04; Zr -0.91 -3.22 -0.43; Zr -2.63 0.90 -2.03; N -1.37 2.69 -1.74"}, "moving_most_across_the_top": "the guest", "at_the_end": {"neighbours": {"N": {"count": 4, "shortest_Å": 2.36, "mean_Å": 2.39}, "Si": {"count": 1, "shortest_Å": 2.43, "mean_Å": 2.43}, "Zr": {"count": 6, "shortest_Å": 2.62, "mean_Å": 3.07}}, "charge_e": 0.48, "volume_Å³": 18.5, "moment_μB": 0.4, "cell's_moment_μB": 0.7, "moment's_size_in_each_method_μB": {"r²SCAN": 0.4, "PBEsol": 0.0, "RPBE": 0.0}}, "jump_Å": 2.31, "neighbours_left_behind": 7, "other_atoms_that_moved_over_1_Å": [], "band": [[0.0, 0.0], [0.3, 0.35], [0.7, 0.61], [1.1, 0.89], [1.7, 1.19], [2.1, 1.02], [2.3, 0.89]], "other_bands'_tops_eV": ["1.61", "1.61", "1.61 (unfinished)", "2.23 (unfinished)"], "moved_with_spin": false, "rise_in_the_cell's_pressure_from_start_to_top_GPa": 0.05}}, {"cell": 1, "solution_energy_eV": {"r²SCAN": 1.51, "PBEsol": 1.24, "RPBE": 1.58}, "barrier_eV": {"r²SCAN": 1.73, "PBEsol": 1.53, "RPBE": 1.57}, "top_over_the_element_eV": {"r²SCAN": 3.25, "PBEsol": 2.77, "RPBE": 3.15}, "end_over_start_eV": {"r²SCAN": 1.57, "PBEsol": 1.38, "RPBE": 1.26}, "log10_of_the_hop's_rate_per_s": {"100 °C": {"r²SCAN": -10.5, "PBEsol": -7.8, "RPBE": -8.3, "spread": 2.7}, "400 °C": {"r²SCAN": 0.2, "PBEsol": 1.7, "RPBE": 1.4, "spread": 1.5}}, "host_settled_by_eV": {"r²SCAN": 0.08}, "in_r²SCAN": {"start's_distance_from_the_void_Å": 1.8, "at_the_start": {"neighbours": {"N": {"count": 3, "shortest_Å": 2.15, "mean_Å": 2.22}, "Si": {"count": 2, "shortest_Å": 2.39, "mean_Å": 2.58}, "Zr": {"count": 6, "shortest_Å": 2.7, "mean_Å": 3.1}}, "charge_e": 0.12, "volume_Å³": 19.8, "moment_μB": 0.0, "atoms_near": "N 1.78 0.85 0.85; N -1.73 -0.08 -1.37; N 0.63 -1.45 -1.68; Si -1.06 -0.90 1.95; Zr 2.55 -0.70 -0.55; Si -0.57 -0.63 -2.63; Zr 0.15 2.27 1.61; Zr -1.36 -2.42 -0.50; Zr -2.61 1.24 0.27; N 2.71 -2.24 0.72"}, "host_atoms_displaced_over_1_Å_at_the_start": {"Zr": 1}, "rise_in_the_cell's_pressure_on_insertion_GPa": 0.59, "estimated_change_at_a_relaxed_volume_eV": {"solution_energy": -0.01, "barrier": 0.0}, "at_the_top": {"neighbours": {"N": {"count": 4, "shortest_Å": 2.11, "mean_Å": 2.32}, "Zr": {"count": 8, "shortest_Å": 2.49, "mean_Å": 3.07}}, "charge_e": 0.28, "volume_Å³": 18.5, "moment_μB": 0.7, "cell's_moment_μB": 0.8, "moment's_size_in_each_method_μB": {"r²SCAN": 0.7, "PBEsol": 0.0, "RPBE": 0.3}}, "moving_most_across_the_top": "Zr, 2.5 Å from the guest", "at_the_end": {"neighbours": {"N": {"count": 4, "shortest_Å": 2.04, "mean_Å": 2.29}, "Zr": {"count": 8, "shortest_Å": 2.56, "mean_Å": 3.1}}, "charge_e": 0.39, "volume_Å³": 18.6, "moment_μB": 0.6, "cell's_moment_μB": 0.4, "moment's_size_in_each_method_μB": {"r²SCAN": 0.6, "PBEsol": 0.0, "RPBE": 0.0}}, "jump_Å": 2.15, "neighbours_left_behind": 5, "other_atoms_that_moved_over_1_Å": [], "band": [[0.0, 0.0], [0.1, 0.11], [0.8, 1.19], [1.2, 1.39], [1.7, 1.67], [2.0, 1.74], [2.1, 1.57]], "other_bands'_tops_eV": ["2.02", "2.03 (unfinished)", "2.07 (unfinished)", "2.17 (unfinished)", "2.32 (unfinished)"], "moved_with_spin": false, "rise_in_the_cell's_pressure_from_start_to_top_GPa": 0.09}}, {"cell": 2, "barrier_eV": {"PBEsol": 0.8, "RPBE": 0.99}, "end_over_start_eV": {"PBEsol": 0.44, "RPBE": 0.58}, "log10_of_the_hop's_rate_per_s": {"100 °C": {"r²SCAN": 1.1, "PBEsol": 2.0, "RPBE": -0.5, "spread": 2.5}, "400 °C": {"r²SCAN": 6.6, "PBEsol": 7.1, "RPBE": 5.7, "spread": 1.4}}, "in_r²SCAN": {"start's_distance_from_the_void_Å": 1.6, "at_the_start": {"neighbours": {"N": {"count": 3, "shortest_Å": 2.13, "mean_Å": 2.22}, "Si": {"count": 2, "shortest_Å": 2.42, "mean_Å": 2.48}, "Zr": {"count": 6, "shortest_Å": 2.75, "mean_Å": 3.05}}, "charge_e": 0.54, "volume_Å³": 16.9, "moment_μB": 0.0}, "host_atoms_displaced_over_1_Å_at_the_start": {}, "rise_in_the_cell's_pressure_on_insertion_GPa": 0.7, "estimated_change_at_a_relaxed_volume_eV": {"solution_energy": -0.02, "barrier": 0.01}, "at_the_top": {"neighbours": {"N": {"count": 2, "shortest_Å": 2.22, "mean_Å": 2.22}, "Si": {"count": 2, "shortest_Å": 2.38, "mean_Å": 2.43}, "Zr": {"count": 7, "shortest_Å": 2.85, "mean_Å": 3.25}}, "charge_e": 0.43, "volume_Å³": 17.8, "moment_μB": 0.2, "cell's_moment_μB": 0.3}, "moving_most_across_the_top": "the guest", "at_the_end": {"neighbours": {"N": {"count": 3, "shortest_Å": 2.15, "mean_Å": 2.34}, "Si": {"count": 2, "shortest_Å": 2.48, "mean_Å": 2.52}, "Zr": {"count": 6, "shortest_Å": 2.71, "mean_Å": 3.11}}, "charge_e": 0.44, "volume_Å³": 17.1, "moment_μB": 0.0}, "jump_Å": 1.89, "neighbours_left_behind": 4, "other_atoms_that_moved_over_1_Å": ["Si 1.1"], "band": [[0.0, 0.0], [0.1, 0.23], [0.3, 0.42], [0.5, 0.25], [0.7, 0.08], [0.9, 0.2], [1.1, 0.47], [1.4, 0.84], [1.8, 0.48], [1.9, 0.36]], "other_bands'_tops_eV": ["1.99", "2.09", "2.66 (unfinished)", "2.66 (unfinished)", "4.41 (unfinished)"], "moved_with_spin": false, "rise_in_the_cell's_pressure_from_start_to_top_GPa": -0.99}}, {"cell": 2, "doubts": ["Some of these results are doubtful; see the notes after them."], "solution_energy_eV": {"PBEsol": 0.5, "RPBE": 1.09}, "barrier_eV": {"PBEsol": 1.99, "RPBE": 1.53}, "top_over_the_element_eV": {"PBEsol": 2.5, "RPBE": 2.62}, "end_over_start_eV": {"PBEsol": 1.39, "RPBE": 1.24}, "log10_of_the_hop's_rate_per_s": {"100 °C": {"r²SCAN": -7.9, "PBEsol": -14.0, "RPBE": -7.8, "spread": 6.2}, "400 °C": {"r²SCAN": 1.6, "PBEsol": -1.8, "RPBE": 1.7, "spread": 3.5}}, "in_r²SCAN": {"start's_distance_from_the_void_Å": 1.7, "at_the_start": {"neighbours": {"N": {"count": 4, "shortest_Å": 1.97, "mean_Å": 2.18}, "Si": {"count": 1, "shortest_Å": 2.63, "mean_Å": 2.63}, "Zr": {"count": 5, "shortest_Å": 2.91, "mean_Å": 3.05}}, "charge_e": 1.14, "volume_Å³": 15.7, "moment_μB": 0.0}, "host_atoms_displaced_over_1_Å_at_the_start": {"N": 1, "Si": 1}, "rise_in_the_cell's_pressure_on_insertion_GPa": 0.18, "estimated_change_at_a_relaxed_volume_eV": {"solution_energy": 0.0, "barrier": -0.04}, "at_the_top": {"neighbours": {"N": {"count": 3, "shortest_Å": 1.91, "mean_Å": 2.07}, "Si": {"count": 1, "shortest_Å": 2.6, "mean_Å": 2.6}, "Zr": {"count": 6, "shortest_Å": 2.88, "mean_Å": 3.35}}, "charge_e": 1.22, "volume_Å³": 16.0, "moment_μB": 1.2, "cell's_moment_μB": 1.6, "moment's_size_in_each_method_μB": {"r²SCAN": 1.2, "PBEsol": 0.6, "RPBE": 0.9}}, "moving_most_across_the_top": "the guest", "at_the_end": {"neighbours": {"N": {"count": 5, "shortest_Å": 2.07, "mean_Å": 2.27}, "Si": {"count": 1, "shortest_Å": 2.6, "mean_Å": 2.6}, "Zr": {"count": 7, "shortest_Å": 2.73, "mean_Å": 3.23}}, "charge_e": 1.17, "volume_Å³": 15.1, "moment_μB": 0.0}, "jump_Å": 1.99, "neighbours_left_behind": 7, "other_atoms_that_moved_over_1_Å": [], "band": [[0.0, 0.0], [0.0, 0.03], [0.1, 0.2], [0.3, 0.82], [0.7, 1.59], [1.0], [1.4, 1.81], [1.8, 1.7], [2.0, 1.32]], "band's_warnings": ["neb_end_point"], "other_bands'_tops_eV": ["1.92", "1.92", "1.92", "1.93", "2.11 (unfinished)"], "moved_with_spin": false, "rise_in_the_cell's_pressure_from_start_to_top_GPa": 0.94}, "notes_on_the_results": {"doubts": ["The single points' electronic states put r²SCAN's barrier about 0.2 eV lower than those in which the atoms were moved."]}}, {"cell": 3, "solution_energy_eV": {"r²SCAN": 0.52, "PBEsol": 0.13, "RPBE": 0.56}, "barrier_eV": {"r²SCAN": 1.89, "PBEsol": 1.64, "RPBE": 1.86}, "top_over_the_element_eV": {"r²SCAN": 2.41, "PBEsol": 1.77, "RPBE": 2.42}, "end_over_start_eV": {"r²SCAN": 1.4, "PBEsol": 1.2, "RPBE": 1.48}, "log10_of_the_hop's_rate_per_s": {"100 °C": {"r²SCAN": -12.6, "PBEsol": -9.3, "RPBE": -12.2, "spread": 3.3}, "400 °C": {"r²SCAN": -1.0, "PBEsol": 0.9, "RPBE": -0.7, "spread": 1.9}}, "in_r²SCAN": {"start's_distance_from_the_void_Å": 1.3, "at_the_start": {"neighbours": {"N": {"count": 4, "shortest_Å": 2.08, "mean_Å": 2.25}, "Si": {"count": 3, "shortest_Å": 2.52, "mean_Å": 2.61}, "Zr": {"count": 7, "shortest_Å": 2.91, "mean_Å": 3.25}}, "charge_e": 0.74, "volume_Å³": 16.3, "moment_μB": 0.0, "atoms_near": "N 0.49 -0.39 1.98; N 1.24 -0.22 -1.72; N -1.60 -0.54 -1.37; Si 2.41 0.49 -0.57; N -2.14 -0.33 1.44; Si 0.32 2.56 -0.29; Si -0.95 -1.35 2.14; Zr -1.25 1.79 1.92; Zr -2.02 1.60 -1.35; Zr 1.96 1.23 2.16; Zr -0.44 -0.98 -3.13; N -1.32 -2.85 1.24; Zr -2.80 -1.85 -0.42; Zr 2.18 -2.22 -1.47"}, "host_atoms_displaced_over_1_Å_at_the_start": {}, "rise_in_the_cell's_pressure_on_insertion_GPa": 0.58, "estimated_change_at_a_relaxed_volume_eV": {"solution_energy": -0.01, "barrier": 0.01}, "at_the_top": {"neighbours": {"N": {"count": 4, "shortest_Å": 2.03, "mean_Å": 2.28}, "Si": {"count": 1, "shortest_Å": 2.43, "mean_Å": 2.43}, "Zr": {"count": 6, "shortest_Å": 2.81, "mean_Å": 3.22}}, "charge_e": 0.9, "volume_Å³": 16.6, "moment_μB": 0.2, "cell's_moment_μB": 0.3, "atoms_near": "N -0.82 -1.39 -1.24; N -0.80 -0.79 1.85; N 2.02 -0.80 -1.08; Si 1.59 1.82 0.31; N -1.93 1.28 0.90; Zr -1.15 2.47 -0.68; Zr -0.22 1.41 2.50; Si 0.36 -1.90 2.48; Zr -1.78 -2.60 -0.07; Zr 0.65 -1.63 -2.68; Si 3.35 -0.18 -0.04"}, "moving_most_across_the_top": "the guest", "at_the_end": {"neighbours": {"N": {"count": 4, "shortest_Å": 1.98, "mean_Å": 2.12}, "Si": {"count": 1, "shortest_Å": 2.72, "mean_Å": 2.72}, "Zr": {"count": 6, "shortest_Å": 2.77, "mean_Å": 3.04}}, "charge_e": 1.2, "volume_Å³": 14.4, "moment_μB": 0.0}, "jump_Å": 2.41, "neighbours_left_behind": 7, "other_atoms_that_moved_over_1_Å": ["Zr 1.6", "Si 1.0"], "band": [[0.0, 0.0], [0.1, 0.32], [0.5, 1.23], [0.7, 1.55], [1.3, 1.86], [2.0, 1.59], [2.4, 1.39]], "other_bands'_tops_eV": ["2.06", "2.44", "2.02 (unfinished)", "2.64 (unfinished)", "2.93 (unfinished)"], "moved_with_spin": false, "rise_in_the_cell's_pressure_from_start_to_top_GPa": -0.49}}, {"cell": 3, "doubts": ["Some of these results are doubtful; see the notes after them."], "end_over_start_eV": {"r²SCAN": 0.31, "PBEsol": -0.06, "RPBE": 0.23}, "log10_of_the_hop's_rate_per_s": {"100 °C": {"r²SCAN": 2.3, "PBEsol": 6.6, "RPBE": 2.6, "spread": 4.3}, "400 °C": {"r²SCAN": 7.3, "PBEsol": 9.7, "RPBE": 7.4, "spread": 2.4}}, "host_settled_by_eV": {"r²SCAN": 0.37}, "in_r²SCAN": {"start's_distance_from_the_void_Å": 0.8, "at_the_start": {"neighbours": {"N": {"count": 4, "shortest_Å": 2.01, "mean_Å": 2.22}, "Si": {"count": 1, "shortest_Å": 2.61, "mean_Å": 2.61}, "Zr": {"count": 7, "shortest_Å": 2.68, "mean_Å": 2.99}}, "charge_e": 0.64, "volume_Å³": 15.8, "moment_μB": 0.0}, "host_atoms_displaced_over_1_Å_at_the_start": {"N": 1}, "rise_in_the_cell's_pressure_on_insertion_GPa": 0.53, "estimated_change_at_a_relaxed_volume_eV": {"solution_energy": 0.0, "barrier": -0.02}, "at_the_top": {"neighbours": {"N": {"count": 4, "shortest_Å": 2.03, "mean_Å": 2.24}, "Si": {"count": 1, "shortest_Å": 2.52, "mean_Å": 2.52}, "Zr": {"count": 8, "shortest_Å": 2.82, "mean_Å": 3.21}}, "charge_e": 0.79, "volume_Å³": 16.0, "moment_μB": 0.1, "cell's_moment_μB": 0.2}, "moving_most_across_the_top": "the guest", "at_the_end": {"neighbours": {"N": {"count": 4, "shortest_Å": 2.07, "mean_Å": 2.24}, "Si": {"count": 1, "shortest_Å": 2.46, "mean_Å": 2.46}, "Zr": {"count": 6, "shortest_Å": 2.71, "mean_Å": 3.05}}, "charge_e": 0.82, "volume_Å³": 16.8, "moment_μB": 0.0}, "jump_Å": 2.05, "neighbours_left_behind": 6, "other_atoms_that_moved_over_1_Å": ["Zr 1.7"], "band": [[0.0, 0.0], [0.3, 0.49], [0.5, 0.62], [0.8, 0.8], [1.3, 0.11], [1.4, -0.3], [1.5, 0.16], [1.7, 0.35], [1.9, 0.53], [2.0, 0.35], [2.0, 0.21]], "band's_warnings": ["neb_end_point"], "other_bands'_tops_eV": ["0.89", "0.89", "0.89", "0.89", "1.03 (unfinished)", "1.48 (unfinished)"], "moved_with_spin": false, "rise_in_the_cell's_pressure_from_start_to_top_GPa": -1.28}, "notes_on_the_results": {"doubts": ["The host settled by 0.4 eV around this guest, so its cell is no longer quite the one that other guests met."]}}], "run_times": ["a search for paths on the learned potential PET-MAD-S 1.6 (113 atoms): 2,799 s on 16 vCPUs (AMD EPYC).", "r²SCAN relaxations and elastic bands in our DFT code, for a guest in a void, 17 runs (113 atoms): 44 to 148 s each on one H200.", "searches for saddles and their ends with a learned potential, and not DFT, 9 runs (113 atoms): 87 to 238 s each on one shared H100.", "searches for lower electronic states, and single points in r²SCAN, PBEsol and RPBE, in our DFT code, 10 runs (112 to 113 atoms): 25 to 154 s each on one H200.", "r²SCAN relaxations and elastic bands in our DFT code, for a guest in a void (113 atoms): 49 s on one H100.", "searches for lower electronic states, and single points in r²SCAN, PBEsol and RPBE, in our DFT code (113 atoms): 126 s on one H100.", "a search for paths on the learned potential PET-MAD-S 1.6, 2 runs (113 atoms): 1,836 to 3,076 s each on 4 vCPUs (AMD EPYC).", "r²SCAN relaxation of an element's crystal in our DFT code (1 atoms): 9 s on 8 vCPUs (AMD EPYC).", "PBEsol relaxation of an element's crystal in our DFT code (1 atoms): 7 s on 8 vCPUs (AMD EPYC).", "RPBE relaxation of an element's crystal in our DFT code (1 atoms): 6 s on 8 vCPUs (AMD EPYC)."]}